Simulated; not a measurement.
{"material": "Pnma MoGe₂(001) on P6₃/mcm Y₅Ge₃(10-10)", "family": "joints between two conductors", "design": {"substrate": "Y5Ge3", "film": "MoGe2", "fit": 1}, "method": "One abrupt interface between two stoichiometric slabs in vacuum, at 0 K, with the film strained to the substrate. Each crystal was relaxed beforehand in r²SCAN+rVV10 in VASP. The learned potential PET-MAD ranked its faces and endings, and with D3 chose the arrangement, and but for a ferromagnet set the film's thinning and inner displacements and each slab's far face, which DFT holds as they are. r²SCAN+rVV10 in our DFT code (PAW, 480 eV, dipole correction) relaxed up to 6 Å on each side of the interface, and the same atoms of each slab alone, for up to three pairs of endings. The values are those of the pair with the highest work of separation less what its two cuts cost in the potential.", "check_against_measurements": {"summary": "The works were compared with published values for 30 pairs. The 6 pairs of solid elements, whose values rest on estimated surface energies, were 0.27 J/m² off (root mean square), but the 24 of a metal on a carbide, nitride or boride, mostly measured as liquid drops and then raised by 28% (the median by which the solid metals' calculated surface energies exceed their liquids' measured surface tensions), were 1.3 J/m² too high on average, and their differences hardly beat predicting none (1.15 against 1.26 J/m²). The work functions of 41 faces, nearly all of elements, were 0.31 eV off, and 0.11 eV too low on average. Works between other compounds, and the distance, are unchecked. About a fifth of the library was added after this comparison: most of its magnets, ordered alloys and semimetals, every crystal of over 24 atoms, and those with Pr, Nd or a noble gas.", "properties": {"work of separation": {"bar": "missed, with an error in a change of 1.18 J/m², against a bar of 0.45 and 1.44 for predicting no change", "least_change_taken_as_resolved": "1.45 J/m²"}, "contact potential": {"bar": "missed, with an error in a change of 0.41 eV, against a bar of 0.30 and 0.82 for predicting no change", "least_change_taken_as_resolved": "0.45 eV"}}}, "known_limit": "Where a line on other endings gives only their values, their warnings weren't printed. Such an ending may have a field, charge in its bands, next to no gap or rearranged atoms, as about half of those in a test of junctions did.", "warnings": ["Nothing tests whether the two crystals would react, or whether this interface could be grown. Other faces, endings or oxygen contents can give very different values."], "caution": "Some of these results are doubtful; see the notes after them.", "substrate": {"formula": "Y5Ge3", "space_group": "P6_3/mcm", "lattice_lengths_A": [8.473, 8.473, 6.415], "face": "(10-10)", "cells_in_the_ending": 1, "outer_planes_before_relaxing": "Y₂, Y₂ at 0.7 Å, Ge₂ at 1.1 Å, Ge₂ at 2.7 Å", "bare_work_function_eV": 3.03}, "film": {"formula": "MoGe2", "space_group": "Pnma", "lattice_lengths_A": [6.334, 3.451, 8.56], "face": "(001)", "cells_in_the_ending": 1, "outer_planes_before_relaxing": "Ge, Ge at 0.7 Å, Ge at 1.5 Å, Mo at 1.8 Å", "bare_work_function_eV": 5.29}, "fit": "5 cells of MoGe₂(001) on 2 of Y₅Ge₃(10-10), with [100] along [0001], in 108.7 Å² and 154 atoms; the film is strained by +1.3% and −1.8% in the plane and +0.3% along its normal", "values": {"work_of_separation_J_per_m2": 2.7, "shortest_distance_across_A": 2.68, "contact_potential_eV": 2.26}, "standard_errors": {"work_of_separation_J_per_m2": 0.04, "contact_potential_eV": 1.12, "shortest_distance_across_A": 0.15}, "definitions": {"work_of_separation_J_per_m2": "The energy to part the interface into two relaxed slabs, with the film still strained.", "shortest_distance_across_A": "The shortest distance between an atom of the substrate and one of the film.", "contact_potential_eV": "The film's work function less the substrate's, on the bare faces that join.", "standard_errors": "Rough allowances for tied endings, a field in a slab or charge in r²SCAN's bands. They aren't statistical, and leave out the method's own error."}, "search": ["the learned potential PET-MAD, with D3's dispersion, relaxed 48 placings of 6 pairs of endings, and has a work of separation of 2.83 J/m² for this one", "Y₅Ge₃ ends, before relaxing and in one cell of its face, in Y₂, Y₂ at 0.7 Å, Ge₂ at 1.1 Å, Ge₂ at 2.7 Å", "MoGe₂ ends, before relaxing and in one cell of its face, in Ge, Ge at 0.7 Å, Ge at 1.5 Å, Mo at 1.8 Å"], "other_endings": ["in the same DFT with Y₅Ge₃ ending in Ge₂, Y₂ at 0.4 Å, Y₂ at 1.1 Å, Y₂Ge₂ at 2.9 Å and MoGe₂ ending in Ge, Mo at 0.3 Å, Mo at 1.7 Å, Ge at 2.0 Å, which ranks 0.02 J/m² behind: contact potential +0.02 eV and work of separation 2.62 J/m²", "in the same DFT with MoGe₂ ending in Ge, Mo at 0.3 Å, Mo at 1.7 Å, Ge at 2.0 Å, which ranks 0.06 J/m² behind: contact potential +1.29 eV and work of separation 2.61 J/m²", "another pair of endings ties with the first, in this ranking or in the potential's alone, so its values could have come first"], "bonding": "shortest distance across 2.68 Å (Ge–Ge, the film's atom first); contacts within 1.17 times their covalent radii and 0.7 Å of both atoms' shortest: Ge–Ge 1.8 per nm² at 2.68–2.71 Å, Ge–Y 20.2 per nm² at 2.70–3.22 Å", "structure": {"cell_A": [[6.415, 0.0, 0.0], [0.0, 16.947, 0.0], [0.0, 0.0, 40.32]], "symbols": "Y Y Ge Ge Y Y Y Y Ge Ge Ge Ge Y Y Y Y Y Y Ge Ge Y Y Y Y Ge Ge Ge Ge Y Y Y Y Y Y Ge Ge Y Y Y Y Ge Ge Ge Ge Y Y Y Y Y Y Ge Ge Y Y Y Y Ge Ge Ge Ge Y Y Y Y Ge Mo Mo Ge Ge Ge Ge Mo Mo Ge Ge Ge Ge Mo Mo Ge Ge Ge Ge Mo Mo Ge Ge Ge Ge Mo Mo Ge Ge Ge Ge Mo Mo Ge Ge Ge Ge Mo Mo Ge Ge Ge Ge Mo Mo Ge Ge Ge Ge Mo Mo Ge Ge Ge Ge Mo Mo Ge Ge Ge Ge Mo Mo Ge Ge Ge Ge Mo Mo Ge Ge Ge Ge Mo Mo Ge Ge Ge Ge Mo Mo Ge Ge Ge Ge Mo Mo Ge Ge Ge", "substrate_atoms": 64, "positions_from_the_learned_potential_A": [[1.59, 2.39, 6.92], [4.82, 6.08, 6.93], [1.6, 5.22, 7.14], [4.81, 3.24, 7.13], [1.6, 7.44, 8.77], [4.81, 1.03, 8.76], [3.21, 4.24, 9.48], [0.0, 4.23, 9.48], [4.82, 6.82, 9.78], [1.61, 1.65, 9.78], [1.61, 5.92, 11.46], [4.81, 2.55, 11.45], [3.21, 8.47, 11.88], [0.0, 8.47, 11.88], [4.81, 5.27, 12.54], [1.6, 3.21, 12.54], [1.6, 6.29, 14.32], [4.81, 2.18, 14.32], [1.6, 0.9, 14.32], [4.81, 7.57, 14.32], [1.51, 3.23, 16.08], [4.93, 5.24, 16.07], [3.22, 0.09, 16.85], [0.02, 16.83, 16.77], [5.05, 2.52, 17.24], [1.41, 5.95, 17.28], [1.42, 1.69, 18.7], [5.01, 6.8, 18.64], [3.22, 4.16, 18.81], [0.04, 4.3, 19.53], [5.07, 0.99, 19.96], [1.45, 7.61, 20.07], [1.59, 10.87, 6.92], [4.82, 14.55, 6.93], [1.6, 13.69, 7.14], [4.81, 11.72, 7.13], [1.6, 15.91, 8.77], [4.81, 9.5, 8.76], [3.21, 12.71, 9.48], [0.0, 12.7, 9.48], [4.82, 15.29, 9.78], [1.61, 10.12, 9.78], [1.61, 14.39, 11.46], [4.81, 11.03, 11.45], [3.21, 16.95, 11.88], [0.0, 16.95, 11.88], [4.81, 13.74, 12.54], [1.6, 11.68, 12.54], [1.6, 14.77, 14.32], [4.81, 10.65, 14.32], [1.6, 9.38, 14.32], [4.81, 16.04, 14.32], [1.65, 11.71, 16.09], [4.75, 13.75, 16.1], [3.18, 8.34, 16.74], [0.01, 8.6, 16.72], [4.63, 11.09, 17.11], [1.66, 14.38, 17.28], [1.66, 10.15, 18.64], [4.82, 15.24, 18.72], [3.11, 12.73, 19.35], [6.35, 12.58, 19.11], [4.73, 9.54, 19.55], [1.6, 15.9, 20.09], [4.85, 7.94, 33.4], [0.22, 9.64, 33.18], [3.71, 9.64, 31.86], [1.74, 7.94, 32.03], [6.25, 9.63, 30.75], [4.45, 7.94, 30.02], [2.48, 9.64, 29.31], [0.45, 7.94, 28.87], [3.65, 7.94, 27.54], [5.66, 9.63, 27.21], [1.19, 7.96, 26.42], [2.95, 9.64, 25.68], [4.87, 7.93, 24.91], [0.48, 9.64, 24.55], [3.74, 9.62, 23.21], [1.73, 7.91, 23.04], [6.26, 9.52, 22.0], [4.19, 7.68, 21.41], [4.85, 11.33, 33.4], [0.22, 13.03, 33.18], [3.71, 13.03, 31.86], [1.74, 11.33, 32.03], [6.25, 13.02, 30.75], [4.45, 11.33, 30.02], [2.48, 13.03, 29.31], [0.45, 11.33, 28.87], [3.65, 11.33, 27.54], [5.66, 13.02, 27.21], [1.2, 11.33, 26.42], [2.94, 13.02, 25.69], [4.9, 11.34, 24.89], [0.49, 13.05, 24.56], [3.76, 13.07, 23.22], [1.76, 11.36, 22.96], [6.41, 13.2, 21.96], [4.54, 11.45, 21.48], [4.85, 14.72, 33.4], [0.22, 16.41, 33.18], [3.71, 16.42, 31.86], [1.74, 14.72, 32.03], [6.25, 16.41, 30.75], [4.45, 14.72, 30.02], [2.48, 16.42, 29.31], [0.45, 14.72, 28.87], [3.65, 14.72, 27.54], [5.66, 16.41, 27.21], [1.2, 14.7, 26.44], [2.92, 16.41, 25.71], [4.85, 14.73, 24.92], [0.43, 16.41, 24.66], [3.72, 16.44, 23.22], [1.73, 14.8, 23.05], [6.09, 16.51, 22.19], [4.15, 14.82, 21.25], [4.85, 1.16, 33.4], [0.22, 2.86, 33.18], [3.71, 2.86, 31.86], [1.74, 1.16, 32.03], [6.25, 2.86, 30.75], [4.45, 1.16, 30.02], [2.48, 2.86, 29.31], [0.45, 1.16, 28.87], [3.65, 1.17, 27.54], [5.66, 2.85, 27.21], [1.19, 1.16, 26.46], [2.91, 2.86, 25.73], [4.83, 1.17, 24.94], [0.42, 2.85, 24.63], [3.65, 2.84, 23.27], [1.7, 1.13, 23.22], [6.03, 2.78, 22.1], [2.61, 1.65, 21.05], [4.85, 4.55, 33.4], [0.22, 6.25, 33.18], [3.71, 6.25, 31.86], [1.74, 4.55, 32.03], [6.25, 6.25, 30.75], [4.45, 4.55, 30.02], [2.48, 6.25, 29.31], [0.45, 4.55, 28.87], [3.65, 4.56, 27.54], [5.66, 6.24, 27.21], [1.18, 4.55, 26.44], [2.91, 6.25, 25.74], [4.85, 4.54, 24.97], [0.46, 6.22, 24.59], [3.67, 6.18, 23.29], [1.65, 4.48, 23.0], [6.21, 6.07, 22.02], [4.25, 4.53, 21.4]], "relaxed_positions_A": [[1.59, 2.39, 6.92], [4.82, 6.08, 6.93], [1.6, 5.22, 7.14], [4.81, 3.24, 7.13], [1.6, 7.44, 8.77], [4.81, 1.03, 8.76], [3.21, 4.24, 9.48], [0.0, 4.23, 9.48], [4.82, 6.82, 9.78], [1.61, 1.65, 9.78], [1.61, 5.92, 11.46], [4.81, 2.55, 11.45], [3.21, 8.47, 11.88], [0.0, 8.47, 11.88], [4.81, 5.27, 12.54], [1.6, 3.21, 12.54], [1.6, 6.29, 14.32], [4.81, 2.18, 14.32], [1.6, 0.9, 14.32], [4.81, 7.57, 14.32], [1.53, 3.2, 16.12], [4.91, 5.24, 16.09], [3.23, 0.04, 16.84], [0.02, 16.87, 16.79], [5.01, 2.53, 17.28], [1.39, 5.96, 17.31], [1.44, 1.69, 18.74], [5.0, 6.81, 18.55], [3.2, 4.19, 18.85], [0.01, 4.32, 19.54], [5.13, 0.99, 20.01], [1.44, 7.67, 20.1], [1.59, 10.87, 6.92], [4.82, 14.55, 6.93], [1.6, 13.69, 7.14], [4.81, 11.72, 7.13], [1.6, 15.91, 8.77], [4.81, 9.5, 8.76], [3.21, 12.71, 9.48], [0.0, 12.7, 9.48], [4.82, 15.29, 9.78], [1.61, 10.12, 9.78], [1.61, 14.39, 11.46], [4.81, 11.03, 11.45], [3.21, 16.95, 11.88], [0.0, 16.95, 11.88], [4.81, 13.74, 12.54], [1.6, 11.68, 12.54], [1.6, 14.77, 14.32], [4.81, 10.65, 14.32], [1.6, 9.38, 14.32], [4.81, 16.04, 14.32], [1.65, 11.7, 16.09], [4.77, 13.76, 16.13], [3.19, 8.34, 16.73], [-0.01, 8.6, 16.72], [4.64, 11.08, 17.11], [1.62, 14.38, 17.27], [1.66, 10.15, 18.61], [4.87, 15.25, 18.74], [3.1, 12.72, 19.34], [6.32, 12.57, 19.11], [4.74, 9.53, 19.58], [1.59, 15.88, 20.09], [4.86, 7.93, 33.42], [0.24, 9.63, 33.2], [3.73, 9.63, 31.88], [1.76, 7.93, 32.05], [6.26, 9.62, 30.77], [4.46, 7.93, 30.04], [2.49, 9.63, 29.33], [0.46, 7.93, 28.89], [3.66, 7.93, 27.56], [5.67, 9.62, 27.23], [1.19, 7.95, 26.44], [2.94, 9.63, 25.72], [4.87, 7.91, 24.97], [0.45, 9.63, 24.56], [3.76, 9.61, 23.26], [1.73, 7.88, 23.06], [6.19, 9.49, 22.04], [4.13, 7.73, 21.49], [4.86, 11.32, 33.42], [0.24, 13.02, 33.2], [3.73, 13.02, 31.88], [1.76, 11.32, 32.05], [6.26, 13.01, 30.77], [4.46, 11.32, 30.04], [2.49, 13.02, 29.33], [0.46, 11.32, 28.89], [3.66, 11.32, 27.56], [5.67, 13.01, 27.23], [1.2, 11.33, 26.43], [2.95, 13.01, 25.72], [4.9, 11.34, 24.95], [0.49, 13.05, 24.58], [3.81, 13.08, 23.27], [1.82, 11.35, 23.09], [6.52, 13.15, 21.95], [4.5, 11.44, 21.5], [4.86, 14.71, 33.42], [0.24, 16.4, 33.2], [3.73, 16.41, 31.88], [1.76, 14.71, 32.05], [6.26, 16.4, 30.77], [4.46, 14.71, 30.04], [2.49, 16.41, 29.33], [0.46, 14.71, 28.89], [3.66, 14.71, 27.56], [5.67, 16.4, 27.23], [1.21, 14.7, 26.46], [2.93, 16.4, 25.74], [4.86, 14.74, 24.98], [0.41, 16.41, 24.69], [3.72, 16.44, 23.23], [1.74, 14.81, 23.1], [6.07, 16.48, 22.22], [4.01, 14.78, 21.26], [4.86, 1.15, 33.42], [0.24, 2.85, 33.2], [3.73, 2.85, 31.88], [1.76, 1.15, 32.05], [6.26, 2.85, 30.77], [4.46, 1.15, 30.04], [2.49, 2.85, 29.33], [0.46, 1.15, 28.89], [3.66, 1.16, 27.56], [5.67, 2.84, 27.23], [1.2, 1.16, 26.48], [2.91, 2.86, 25.75], [4.83, 1.16, 24.97], [0.4, 2.84, 24.68], [3.67, 2.82, 23.27], [1.66, 1.14, 23.24], [6.04, 2.83, 22.14], [2.67, 1.55, 21.1], [4.86, 4.54, 33.42], [0.24, 6.24, 33.2], [3.73, 6.24, 31.88], [1.76, 4.54, 32.05], [6.26, 6.24, 30.77], [4.46, 4.54, 30.04], [2.49, 6.24, 29.33], [0.46, 4.54, 28.89], [3.66, 4.55, 27.56], [5.67, 6.23, 27.23], [1.19, 4.54, 26.47], [2.91, 6.24, 25.77], [4.84, 4.53, 25.01], [0.44, 6.2, 24.63], [3.69, 6.18, 23.34], [1.65, 4.47, 23.1], [6.24, 6.07, 22.04], [4.24, 4.54, 21.44]], "largest_force_eV_per_A": 0.036}, "notes_on_the_results": {"warnings": ["The interface has rearranged, moving an atom of Ge in MoGe₂ by 1.8 Å. The work includes that, and another search could end elsewhere."]}, "run_times": ["structure search with the learned potential PET-MAD and D3 (154 atoms): 326 s on 16 vCPUs (AMD EPYC).", "r²SCAN+rVV10 relaxation of a slab in our DFT code, 7 runs (64 to 154 atoms): 151 to 1,318 s each on 16 vCPUs (AMD EPYC, Intel Xeon).", "r²SCAN+rVV10 single point of a slab in our DFT code, 3 runs (154 atoms): 265 to 374 s each on 60 vCPUs (AMD EPYC).", "r²SCAN+rVV10 single point of a slab in our DFT code, 4 runs (64 to 90 atoms): 48 to 111 s each on 16 vCPUs (AMD EPYC, Intel Xeon)."]}